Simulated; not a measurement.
{"material": "amorphous SiO₂/largely crystalline HfO₂ with an oxide layer of 50% Cs and 50% Sc", "family": "dipole layers between amorphous silica and largely crystalline hafnia", "design": {"dopant": "Cs", "codopant": "Sc", "share": 50}, "added_cations_1e14_per_cm2": {"Cs": 3.63, "Sc": 3.63}, "method": "Learned potentials made this structure. NEP89 quenched the two films, and PET-MAD relaxed them, and then, with every mass set to 25 u, melted the middle of the stack at 5000 K, held it at 3200 K for 4.5 ps, cooled it to 1400 K in 9 ps and then to 100 K, and relaxed it. r²SCAN at 500 eV (PAW, Γ point, dipole correction) then relaxed it for up to 12 steps, towards 0.12 eV/Å. Atoms tagged 0 stayed where the potentials put them, and those tagged 2 moved as one body. The undoped stacks' and crystalline oxides' values were calculated beforehand in the DFT code, with the same PAW files. A threshold shift is the vacuum step of a blank, which is the same stack with a layer of HfO₂, less this stack's.", "check_against_measurements": "This method missed its check: for six elements, differences between mean shifts were 0.32 V off, where 0.25 was allowed and predicting no change gives 0.44. That supports a large change's direction, and not its size. The other quantities are unchecked. No measured shift was compared for Cs. Measured with Sc alone, in other stacks: −0.05 V for a whole film of its oxide, with fixed charge taken out (Adachi et al., ECS Transactions 11(4), 157, 2007).", "limits": "There is no silicon channel, gate metal or fixed charge, and the layer was put at the interface by hand. The potentials have no explicit long-range electrostatics. PET-MAD's energies favour large dipoles more than r²SCAN's do, so it probably exaggerates differences between layers. The slab's free faces can set its gap. The melt's height is fixed by an assumed volume for each oxide, which the added thickness mostly repeats.", "note": "This is one small glass. Its step scatters from glass to glass by 0.6 to 1.2 V, depending on the layer, so only the mean of many is a prediction. A state's shares are as the DFT code divides it among the atoms, and another division would give other shares.", "zero_of_the_shifts": "The blank only adds HfO₂ to HfO₂, which should shift nothing, yet its vacuum step lies 0.26 ± 0.05 V from that of the stack with no layer, for an unknown cause. So the zero of these shifts is unsure by about that much, and those from the blank were mostly more negative than the measured ones.", "threshold_shift_of_all_cells_V": {"mean": -1.004, "standard_error": 0.094, "cells": 127, "mean_from_the_stack_with_no_layer": -0.738}, "r2SCAN": {"vacuum_step_hafnia_less_silica_eV": -0.914, "slab_gap_eV": 3.655, "highest_filled_state_shares": {"Si": 0.02, "O": 0.94, "Hf": 0.02, "Sc": 0.03, "Cs": 0.0}, "lowest_empty_state_shares": {"Si": 0.0, "O": 0.39, "Hf": 0.61, "Sc": 0.0, "Cs": 0.0}, "threshold_shift_V": -0.702, "largest_force_left_eV_per_angstrom": 0.19, "dopants": {"Cs": {"effective_coordination_number": 6.28, "oxygen_bond_angstrom": 3.207, "share_of_its_oxygens_on_Si": 0.79, "share_of_its_oxygens_on_Hf": 0.21}, "Sc": {"effective_coordination_number": 4.88, "oxygen_bond_angstrom": 2.087, "share_of_its_oxygens_on_Si": 0.42, "share_of_its_oxygens_on_Hf": 0.68}}, "Si_O_Si_bridges": 42, "oxygens_on_one_Si": 11, "O_O_bonds": 0}, "structure_from_the_learned_potentials": {"cell_angstrom": [10.5, 10.5, 30.0], "elements": "Si O Si O O O O O O Si O O O O Si Si O Si O Si O O O O Si O Si Si O O Si O O Si Si Si O O O Si O Si O O O Si Si Si Si O O O O O O O O O O O Si Si O O Si O O Si O O O O Hf O O O O O O O O O O O Hf Hf Hf O Hf O O O O O Hf Hf O O Hf O Hf O O O Hf O O O O Hf Hf O O Hf O O O O Hf Hf O O Hf Hf O O Hf O O Hf O O O Hf Hf O O O Hf O Hf O Hf O Sc Sc O O Cs Cs Sc Sc Cs Cs O O O O O O", "tags": "1110101011001010111000011000011000001001101011011110011011100010000111001111212221121112122211122121222212112221222121112112111221111221122122221111111111111111", "positions_angstrom": [[6.176, 9.747, 10.925], [0.27, 1.113, 10.794], [8.418, 3.957, 16.055], [9.895, 1.526, 6.378], [6.329, 2.717, 12.438], [2.95, 8.216, 5.656], [9.905, 3.322, 15.828], [3.954, 6.67, 9.08], [8.561, 1.617, 13.357], [8.937, 0.34, 14.328], [7.539, 0.433, 5.609], [5.524, 9.154, 5.581], [10.072, 8.29, 15.721], [8.316, 4.594, 8.021], [7.267, 8.29, 13.429], [4.426, 3.384, 8.904], [5.355, 0.614, 11.04], [6.988, 5.284, 8.798], [3.835, 1.918, 12.848], [0.412, 2.685, 6.921], [1.203, 8.597, 7.567], [1.874, 0.763, 8.545], [1.94, 2.366, 6.504], [6.38, 6.761, 8.292], [8.34, 5.679, 11.685], [10.326, 4.081, 6.356], [7.068, 9.426, 6.051], [8.041, 10.284, 8.65], [0.317, 2.795, 8.55], [5.448, 8.571, 10.078], [0.584, 9.531, 15.661], [9.375, 7.399, 7.601], [2.1, 6.208, 7.15], [9.219, 7.242, 5.984], [4.06, 9.236, 6.31], [2.875, 1.327, 7.355], [0.076, 0.091, 14.472], [3.12, 4.274, 8.575], [8.546, 5.795, 5.658], [7.682, 2.998, 13.277], [6.298, 9.048, 12.355], [1.636, 7.568, 6.377], [6.375, 7.866, 14.672], [5.764, 4.244, 8.55], [7.364, 5.485, 10.376], [4.957, 2.056, 11.777], [8.265, 1.59, 6.486], [5.11, 7.744, 8.748], [0.668, 6.822, 10.762], [4.529, 3.01, 10.475], [7.84, 6.924, 12.638], [0.289, 7.352, 5.451], [3.415, 0.221, 6.311], [9.851, 5.956, 11.223], [1.61, 7.176, 11.957], [9.588, 9.929, 8.315], [8.398, 4.28, 12.529], [7.603, 10.067, 10.17], [8.379, 9.438, 13.72], [7.849, 1.303, 8.065], [10.303, 8.498, 8.364], [2.657, 5.803, 8.624], [1.434, 5.901, 9.645], [7.112, 9.356, 7.683], [8.732, 4.411, 6.477], [4.313, 8.902, 7.861], [8.168, 8.371, 5.449], [0.733, 1.501, 9.41], [8.452, 0.687, 15.836], [0.048, 8.1, 9.9], [4.19, 2.051, 8.001], [7.878, 3.098, 5.985], [4.286, 9.828, 18.985], [0.835, 6.209, 17.231], [9.329, 5.872, 18.922], [0.561, 0.006, 17.033], [0.758, 4.266, 24.55], [4.28, 3.21, 20.803], [4.26, 4.267, 24.55], [0.759, 9.516, 24.55], [9.511, 1.857, 22.54], [4.28, 0.714, 20.822], [2.467, 3.572, 19.042], [7.759, 9.514, 24.549], [7.687, 9.614, 18.815], [4.256, 4.645, 19.376], [6.022, 7.264, 20.436], [4.261, 9.515, 24.55], [2.489, 7.424, 20.444], [6.01, 9.832, 22.73], [6.008, 1.859, 22.541], [9.511, 9.832, 22.729], [6.048, 0.536, 18.856], [4.302, 9.29, 17.054], [0.88, 5.01, 18.838], [2.509, 8.365, 24.121], [4.256, 7.075, 24.488], [5.893, 8.509, 18.857], [9.51, 3.115, 24.123], [5.776, 3.399, 18.823], [4.26, 5.7, 23.02], [7.762, 4.266, 24.551], [7.762, 7.074, 24.49], [4.261, 1.825, 24.497], [9.504, 7.296, 20.429], [2.509, 4.584, 22.732], [4.19, 8.487, 20.596], [4.23, 6.63, 16.442], [9.511, 4.579, 22.728], [6.01, 3.115, 24.124], [9.511, 8.364, 24.121], [7.8, 8.464, 20.487], [0.76, 7.073, 24.494], [4.261, 0.453, 23.024], [2.504, 7.111, 22.536], [4.313, 5.948, 20.937], [0.761, 1.824, 24.496], [2.33, 8.667, 18.73], [7.59, 4.603, 18.962], [0.768, 9.969, 19.114], [2.512, 1.862, 22.542], [7.715, 0.737, 20.911], [9.368, 1.958, 20.427], [2.51, 3.117, 24.125], [2.579, 0.676, 18.897], [0.782, 5.923, 20.727], [2.656, 1.991, 20.391], [6.011, 4.583, 22.732], [6.011, 7.108, 22.538], [6.017, 1.973, 20.339], [7.723, 5.949, 20.884], [0.754, 0.914, 20.775], [5.993, 5.882, 18.907], [7.761, 0.45, 23.023], [0.759, 5.702, 23.02], [0.755, 8.555, 20.714], [7.765, 3.236, 20.417], [7.76, 1.824, 24.492], [0.761, 0.452, 23.024], [2.76, 6.093, 18.922], [7.762, 5.699, 23.021], [9.513, 7.108, 22.538], [6.01, 8.365, 24.12], [2.511, 9.836, 22.733], [9.325, 7.175, 17.108], [5.728, 7.917, 16.585], [9.312, 0.646, 18.854], [10.319, 3.258, 19.222], [4.392, 6.136, 12.716], [0.482, 5.72, 14.201], [2.671, 7.588, 16.932], [9.63, 1.681, 17.008], [2.19, 10.011, 12.304], [3.655, 1.429, 15.663], [9.727, 8.558, 18.758], [8.054, 3.195, 17.484], [7.69, 8.448, 17.22], [8.278, 5.524, 16.432], [7.429, 3.534, 14.805], [2.045, 8.899, 15.458]]}, "structure_after_r2SCAN": {"cell_angstrom": [10.5, 10.5, 30.0], "elements": "Si O Si O O O O O O Si O O O O Si Si O Si O Si O O O O Si O Si Si O O Si O O Si Si Si O O O Si O Si O O O Si Si Si Si O O O O O O O O O O O Si Si O O Si O O Si O O O O Hf O O O O O O O O O O O Hf Hf Hf O Hf O O O O O Hf Hf O O Hf O Hf O O O Hf O O O O Hf Hf O O Hf O O O O Hf Hf O O Hf Hf O O Hf O O Hf O O O Hf Hf O O O Hf O Hf O Hf O Sc Sc O O Cs Cs Sc Sc Cs Cs O O O O O O", "tags": "1110101011001010111000011000011000001001101011011110011011100010000111001111212221121112122211122121222212112221222121112112111221111221122122221111111111111111", "positions_angstrom": [[6.136, 9.735, 10.858], [0.519, 1.298, 10.915], [8.279, 3.712, 15.813], [9.895, 1.526, 6.378], [6.507, 2.572, 12.056], [2.95, 8.216, 5.656], [9.813, 3.192, 15.65], [3.954, 6.67, 9.08], [8.712, 1.551, 13.075], [8.982, 0.242, 14.044], [7.539, 0.433, 5.609], [5.524, 9.154, 5.581], [9.892, 8.086, 15.395], [8.316, 4.594, 8.021], [7.207, 8.258, 13.289], [4.426, 3.384, 8.904], [5.246, 0.569, 10.857], [6.982, 5.285, 8.756], [4.064, 1.911, 12.897], [0.412, 2.685, 6.921], [1.203, 8.597, 7.567], [1.874, 0.763, 8.545], [1.94, 2.366, 6.504], [6.365, 6.738, 8.202], [8.35, 5.678, 11.604], [10.326, 4.081, 6.356], [7.068, 9.426, 6.051], [8.041, 10.284, 8.65], [0.317, 2.795, 8.55], [5.513, 8.499, 10.033], [0.48, 9.265, 15.384], [9.375, 7.399, 7.601], [2.1, 6.208, 7.15], [9.219, 7.242, 5.984], [4.06, 9.236, 6.31], [2.875, 1.327, 7.355], [0.085, -0.089, 14.229], [3.12, 4.274, 8.575], [8.546, 5.795, 5.658], [7.774, 2.885, 12.988], [6.174, 9.096, 12.324], [1.636, 7.568, 6.377], [6.336, 7.8, 14.53], [5.764, 4.244, 8.55], [7.362, 5.492, 10.316], [5.008, 2.01, 11.666], [8.265, 1.59, 6.486], [5.115, 7.718, 8.706], [0.689, 6.844, 10.761], [4.458, 3.013, 10.467], [7.738, 6.899, 12.497], [0.289, 7.352, 5.451], [3.415, 0.221, 6.311], [9.856, 5.992, 11.185], [1.646, 7.141, 11.957], [9.588, 9.929, 8.315], [8.466, 4.248, 12.396], [7.594, 10.076, 10.172], [8.366, 9.377, 13.432], [7.849, 1.303, 8.065], [10.303, 8.498, 8.364], [2.657, 5.803, 8.624], [1.43, 5.908, 9.634], [7.112, 9.356, 7.683], [8.732, 4.411, 6.477], [4.313, 8.902, 7.861], [8.168, 8.371, 5.449], [0.833, 1.58, 9.462], [8.402, 0.586, 15.514], [0.074, 8.125, 9.901], [4.19, 2.051, 8.001], [7.878, 3.098, 5.985], [4.109, 9.465, 18.669], [0.663, 5.866, 16.844], [9.209, 5.517, 18.599], [0.421, -0.299, 16.775], [0.596, 3.91, 24.199], [4.135, 2.856, 20.446], [4.098, 3.91, 24.199], [0.597, 9.159, 24.2], [9.349, 1.501, 22.19], [4.138, 0.36, 20.49], [2.274, 3.237, 18.761], [7.598, 9.158, 24.199], [7.56, 9.29, 18.546], [4.067, 4.3, 19.026], [5.861, 6.921, 20.103], [4.099, 9.159, 24.199], [2.316, 7.051, 20.088], [5.848, 9.476, 22.38], [5.846, 1.503, 22.19], [9.349, 9.476, 22.379], [5.883, 0.225, 18.493], [4.177, 8.82, 16.779], [0.7, 4.658, 18.432], [2.347, 8.008, 23.77], [4.094, 6.719, 24.137], [5.769, 8.217, 18.596], [9.349, 2.759, 23.772], [5.605, 3.087, 18.464], [4.098, 5.344, 22.669], [7.6, 3.909, 24.2], [7.6, 6.717, 24.14], [4.099, 1.469, 24.147], [9.374, 6.948, 20.086], [2.348, 4.228, 22.381], [4.01, 8.12, 20.259], [4.096, 6.256, 15.977], [9.349, 4.223, 22.377], [5.848, 2.758, 23.773], [9.349, 8.008, 23.771], [7.673, 8.094, 20.182], [0.598, 6.717, 24.144], [4.1, 0.097, 22.674], [2.342, 6.754, 22.186], [4.142, 5.587, 20.584], [0.599, 1.468, 24.145], [2.161, 8.318, 18.406], [7.401, 4.328, 18.588], [0.628, 9.629, 18.792], [2.35, 1.506, 22.192], [7.559, 0.384, 20.554], [9.196, 1.622, 20.074], [2.348, 2.76, 23.774], [2.441, 0.327, 18.58], [0.641, 5.547, 20.366], [2.508, 1.635, 20.058], [5.849, 4.226, 22.382], [5.849, 6.752, 22.188], [5.86, 1.643, 19.978], [7.53, 5.572, 20.513], [0.594, 0.582, 20.431], [5.798, 5.601, 18.513], [7.599, 0.094, 22.672], [0.598, 5.346, 22.67], [0.602, 8.194, 20.409], [7.615, 2.891, 20.011], [7.598, 1.467, 24.142], [0.6, 0.096, 22.673], [2.6, 5.751, 18.524], [7.6, 5.343, 22.67], [9.351, 6.751, 22.188], [5.848, 8.009, 23.77], [2.349, 9.48, 22.382], [9.218, 6.892, 16.746], [5.626, 7.466, 16.389], [9.14, 0.311, 18.529], [10.151, 2.836, 18.731], [4.401, 6.119, 12.698], [0.962, 4.796, 13.807], [2.566, 7.244, 16.58], [9.588, 1.486, 16.805], [2.395, 9.949, 12.34], [5.242, 1.106, 15.466], [9.604, 8.211, 18.435], [7.852, 2.846, 17.15], [7.566, 8.13, 16.967], [7.975, 5.234, 16.296], [7.355, 3.31, 14.512], [1.912, 8.577, 15.203]]}, "run_times": ["melt and quench of 2 cells with the learned potential PET-MAD, 64 runs (160 atoms): 2,066 to 4,854 s each on 4 vCPUs (AMD EPYC, Intel Xeon).", "r²SCAN relaxation, 127 runs (160 atoms): 124 to 1,353 s each on 16 vCPUs (AMD EPYC, Intel Xeon).", "HSE06 single point, 4 runs (160 atoms): 469 to 1,361 s each on 16 vCPUs (AMD EPYC, Intel Xeon)."]}